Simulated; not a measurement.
{"formula": "K3LiMn2Br9", "space_group": "P-3m1", "property": "magnetic ordering temperature, exchange couplings and magnons", "method": {"name": "r²SCAN linear response, with a classical Monte Carlo", "program": "The DFT code and UppASD 6.0.2"}, "notes": ["The spins are turned slightly, with all the electrons free to relax, and the energy is mapped on E = −Σ J e·e over pairs of unit vectors, so a positive J favours parallel spins.", "The response leaves out the U with which the crystal was relaxed.", "The Curie–Weiss temperature is much rougher than an ordering temperature, and can have the wrong sign where couplings compete.", "A coupling's neighbours are the number of such pairs that an atom of its first site has, on average.", "The remaining notes are on the crystal's structure and ground state.", "r²SCAN+U+rVV10 can choose the wrong magnetic order, or give one to a crystal that really has none."], "caution": "Some of these results are doubtful; see the notes after them.", "values": {"curie_temperature_K": 264, "mean_field_temperature_K": 461, "curie_weiss_temperature_K": 461, "model_keeps_the_order": true, "magnon_bandwidth_meV": 87, "spin_wave_stiffness_meV_Å2": 180, "exchange_stiffness_pJ_per_m": 1.5, "mean_spins_with_what_they_induce_μB": {"Mn": 4.5}, "chief_couplings": [{"pair": "Mn–Mn", "distance_Å": 5.3, "neighbours": 3, "J_meV": 32.3}, {"pair": "Mn–Mn", "distance_Å": 7.3, "neighbours": 3, "J_meV": 1.3}, {"pair": "Mn–Mn", "distance_Å": 7.38, "neighbours": 6, "J_meV": 3.6}]}, "structure": {"cell": {"a": 7.378, "c": 9.085}, "sites": [["K", "1a", 0, 0, 0], ["K", "2d", "1/3", "2/3", 0.3477], ["Li", "1b", 0, 0, 0.5], ["Mn", "2d", "1/3", "2/3", 0.826], ["Br", "3e", 0.5, 0, 0], ["Br", "6i", 0.167, 0.833, 0.6717]], "relaxed_in": "r²SCAN+U+rVV10 (U = 1.7 eV on Mn)", "starting_structure": "a calculated one from the Alexandria database"}, "ground_state": {"method": "r²SCAN+U+rVV10", "program": "dft", "energy_above_hull_meV_per_atom": 54, "magnetic_order": "ferromagnetic"}, "notes_on_the_results": {"notes": ["An oxide or a halide without a gap is often a false metal, whose couplings can be far from the real crystal's.", "In this calculation it is a metal.", "All of one atom's couplings add up to: Mn +119 meV. The model fades them out between 12 and 24 Å, and each sum is of the faded ones, though the chief couplings are given whole.", "In the model this order is stable against every small turn, so no spiral, canting or other order lies lower.", "The magnons are from linear spin-wave theory without anisotropy. Their stiffness is the geometric mean of three principal values that run from 67 to 300 meV Å². The higher magnons would be broadened by the electrons' spin flips.", "The response is on a k-mesh of 288 points, with a smearing of 0.1 eV.", "A metal's distant couplings converge slowly. In our test on 142 metals of up to 16 atoms, by the force theorem, a k-mesh 1.5 times as fine, with the couplings faded out by 36 Å, changed the mean-field temperature by a median 1%. It changed those stiffnesses and magnon speeds that we would give as values by a median 3%, and one in ten by over 14%, and it reversed the order's stability against small turns in 9 of the metals.", "The remaining notes are on the crystal's structure and ground state.", "The ground state's Fermi level lies about 0.3 eV below a gap of about 2.9 eV, with 1 hole between them for every 15 atoms.", "The crystal comes out as a metal with its U, which suits insulators: a U favours moments, and an order of charges or orbitals that would open a gap can be missed."]}, "run_times": {"this_property": ["r²SCAN single point (15 atoms, 36 k-points, spin-polarised, light settings): 2.1 min on 4 vCPUs (Intel Xeon).", "r²SCAN single point with exchange couplings (15 atoms, 288 k-points, spin-polarised): 15 min on 4 vCPUs (Intel Xeon).", "UppASD, classical Heisenberg Monte Carlo temperature scan with the model's ground state and spin waves (2 spins and 286 couplings per cell, supercells of some thousands of spins): 1.8 min on 2 vCPUs (AMD EPYC).", "Together these used 70 vCPU-minutes."]}}